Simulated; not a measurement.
{"formula": "C16H20Co3N14O12", "space_group": "P-1", "property": "orbital make-up of the electronic states", "method": {"name": "r²SCAN+rVV10, with Löwdin's projections of the states", "program": "our DFT code", "known_error": "In our tests on 61 crystals, our DFT code and VASP agreed within 0.05 eV on a centre and 1 point on a share nine times in ten, but another choice of orbitals often changes a share by 10 to 60% of itself, and typically moves a centre by 0.1 eV, or by 0.3 for an early metal's d and 0.7 for a metal's p."}, "notes": ["Our DFT code projects the states on free atoms' orbitals, made orthogonal by Löwdin's method, and our own script averages over energy, so counts and shares are approximate.", "The remaining notes are on the crystal's structure and ground state.", "r²SCAN makes azides too stable beside N₂. So an azide can seem stable though the real one would release energy by giving off N₂.", "Without a U, the gap in r²SCAN+rVV10 of a compound with moments on an open d shell can be several times too narrow.", "r²SCAN+rVV10 can choose the wrong magnetic order, or give one to a crystal that really has none."], "caution": "The crystal's structure or ground state is in some doubt; see the notes after the results.", "structure": {"cell": {"a": 8.348, "b": 8.762, "c": 9.898, "alpha": 105.59, "beta": 112.79, "gamma": 94.14}, "sites": [["Co", "1a", 0, 0, 0], ["Co", "2i", 0.0063, 0.0506, 0.6671], ["C", "2i", 0.1834, 0.3051, 0.9873], ["C", "2i", 0.2479, 0.8735, 0.8506], ["C", "2i", 0.2818, 0.4773, 0.0541], ["C", "2i", 0.3073, 0.5447, 0.9509], ["C", "2i", 0.3454, 0.5723, 0.2088], ["C", "2i", 0.3904, 0.7689, 0.8789], ["C", "2i", 0.432, 0.7313, 0.2547], ["C", "2i", 0.4547, 0.7922, 0.1475], ["O", "2i", 0.0259, 0.4522, 0.2815], ["O", "2i", 0.114, 0.2509, 0.0623], ["O", "2i", 0.1533, 0.7838, 0.4034], ["O", "2i", 0.1788, 0.2297, 0.8583], ["O", "2i", 0.1826, 0.89, 0.7191], ["O", "2i", 0.2168, 0.9377, 0.9647], ["N", "2i", 0.1359, 0.0277, 0.2301], ["N", "2i", 0.1562, 0.1186, 0.5501], ["N", "2i", 0.1862, 0.2561, 0.5567], ["N", "2i", 0.2195, 0.3898, 0.5648], ["N", "2i", 0.291, 0.0893, 0.2935], ["N", "2i", 0.3908, 0.6984, 0.9976], ["N", "2i", 0.4389, 0.1484, 0.3515], ["H", "2i", 0.0617, 0.3803, 0.2084], ["H", "2i", 0.0778, 0.425, 0.3767], ["H", "2i", 0.1028, 0.6672, 0.3572], ["H", "2i", 0.2041, 0.8083, 0.5151], ["H", "2i", 0.2591, 0.4784, 0.8293], ["H", "2i", 0.3292, 0.523, 0.293], ["H", "2i", 0.3638, 0.672, 0.773], ["H", "2i", 0.4823, 0.8083, 0.3737], ["H", "2i", 0.4761, 0.0861, 0.8221], ["H", "2i", 0.5204, 0.8447, 0.9191]], "relaxed_in": "r²SCAN+rVV10", "starting_structure": "a measured one from the Crystallography Open Database"}, "values": {"filled_shells": null, "shares_of_the_band_edges_percent": null}, "ground_state": {"method": "r²SCAN+rVV10", "program": "our DFT code", "energy_above_hull_meV_per_atom": 257, "magnetic_order": "ferromagnetic", "kind_of_order_is_decided_in_this_method": false}, "notes_on_the_results": {"notes": ["A run for this analysis departs from the ground state's: a moment differs by 1.60 μB. So one of the two isn't converged, or they are in different states. For that reason its figures, which follow, don't count as the crystal's values. Filled states per atom, of the shells that this analysis covers, with their centre, and in brackets their mean energies around the 10% and the 90% mark: Co 3d, 7.3 electrons at −1.62 eV (−4.89 to −0.08); C 2p, 2.3 electrons at −6.75 eV (−9.88 to −3.28); O 2p, 4.8 electrons at −5.12 eV (−9.06 to −2.61); N 2p, 3.1 electrons at −5.86 eV (−8.87 to −1.46); H 1s, 0.5 electrons at −7.68 eV (−9.72 to −5.35). Energies are from the valence-band top, and states are counted down to −12 eV. A shell may have gaps between its marks, and a little weight in a distant band can pull either one far out.", "A run for this analysis departs from the ground state's: a moment differs by 1.60 μB. So one of the two isn't converged, or they are in different states. For that reason its figures, which follow, don't count as the crystal's values. States within 0.3 eV of the valence-band top: 83% Co 3d, 7% N 2p, 7% O 2p and 2% C 2p. The highest filled state itself is 70% Co 3d, 21% O 2p, 4% C 2p, 1% N 2p and 4% in other orbitals. States within 0.3 eV of the conduction-band bottom: 42% C 2p, 35% Co 3d, 15% N 2p, 4% O 2p, 1% H 1s and 3% in other orbitals. The lowest empty state itself is 66% Co 3d, 21% N 2p, 4% C 2p, 3% O 2p and 5% in other orbitals. The analysis covers only Co 3d, C 2p, O 2p, N 2p and H 1s, so any other shell, such as the s of Co, counts among the other orbitals, however large its part. The other spin's edge lies 0.31 eV below the top and 0.02 eV above the bottom. The top and the bottom have the same spin.", "The remaining notes are on the crystal's structure and ground state.", "Its volume ends 6% smaller than in the measured structure from which it began. The calculation leaves out thermal and zero-point expansion.", "The magnetic order is undecided, since the lowest states are too close to rank with confidence."]}, "run_times": {"this_property": ["Our DFT code, r²SCAN+rVV10 single point with density of states, with its SCF unconverged, 2 runs (65 atoms, 392-point k-mesh for the density of states, spin-polarised): 5.3 min (36 k-points) and 8.9 min (80 k-points) on 16 vCPUs (AMD EPYC).", "Our DFT code, r²SCAN+rVV10 single point with density of states, 2 runs (65 atoms, 392-point k-mesh for the density of states, spin-polarised): 9.8 min (36 k-points) and 25 min (80 k-points) on 32 vCPUs (AMD EPYC).", "Together these used 23 vCPU-hours."]}}